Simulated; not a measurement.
{"formula": "Ba2CoZn4", "space_group": "I4/mmm", "property": "electric field gradients and quadrupole couplings", "method": {"name": "r²SCAN", "program": "dft", "known_error": "In our tests on 74 crystals, none a known magnet or with a U, 83 quadrupole couplings lay typically 10% from the measured ones, but small ones can be far off, and in four salts with nearly degenerate d orbitals Fe's Mössbauer splittings were mostly 1.6 to 3 times too large."}, "notes": ["The gradients are for atoms at rest. Vzz is the tensor's principal value of largest size. A coupling is the size of eQVzz/h, for the isotope's tabulated quadrupole moment Q (Stone, IAEA, INDC(NDS)-0833, 2021). A site's number counts its element's sites in the structure's order.", "The gradients are those of the magnetic state, whose order, uneven filling of the orbitals or slight distortion can give a site a gradient or an asymmetry that the structure's symmetry forbids. Where it makes a site's atoms differ, the largest is given. An NQR line leaves out the hyperfine field of that order, which would split it.", "The remaining notes are on the crystal's structure and ground state.", "r²SCAN puts the magnetic metals Cr, Fe and Co too low in energy beside many of their compounds, so one that has been made can seem unstable, most of all where that element is among its competing phases.", "r²SCAN can give a metal moments that are too large, or that the real one lacks, and can choose the wrong order."], "caution": "Some of these results are doubtful; see the notes after them.", "structure": {"cell": {"a": 4.759, "c": 16.882}, "sites": [["Ba", "4e", 0, 0, 0.3535], ["Co", "2a", 0, 0, 0], ["Zn", "4c", 0, 0.5, 0], ["Zn", "4e", 0, 0, 0.1337]], "relaxed_in": "r²SCAN", "starting_structure": "a calculated one from the Alexandria database"}, "values": {"sites": {"Ba": {"Vzz_1e21_V_per_m2": -3.33, "asymmetry": 0.02, "isotope": "137Ba", "quadrupole_coupling_size_MHz": 19.0, "highest_NQR_line_MHz": 9.49}, "Co": {"Vzz_1e21_V_per_m2": 6.41, "asymmetry": 0.04, "Vzz_axis": "along c (towards a neighbouring Zn)", "isotope": "59Co", "quadrupole_coupling_size_MHz": 65.1, "highest_NQR_line_MHz": 13.9}, "Zn1": {"Vzz_1e21_V_per_m2": -11.9, "asymmetry": 0.03, "isotope": "67Zn", "quadrupole_coupling_size_MHz": 35.2, "highest_NQR_line_MHz": 10.6}, "Zn2": {"Vzz_1e21_V_per_m2": -7.24, "asymmetry": 0.01, "isotope": "67Zn", "quadrupole_coupling_size_MHz": 21.3, "highest_NQR_line_MHz": 6.4}}}, "ground_state": {"method": "r²SCAN", "program": "dft", "energy_above_hull_meV_per_atom": 135, "magnetic_order": "antiferromagnetic"}, "notes_on_the_results": {"notes": ["By Löwdin's projections, Co's d orbitals hold 8.16 electrons, and dxy + dx²−y² − (dxz + dyz)/2 − dz² is +0.10, with z along the axis of Vzz. These counts move charge from anions to cations, so they compare only between sites with like neighbours, and to about 0.03 electron. A positive imbalance makes Vzz more positive, but uneven p orbitals, which aren't counted, often outweigh it.", "At Ba, Zn1 and Zn2, a coarser mesh of k-points may change the gradient by up to a quarter, or by 0.04 × 10²¹ V/m² where it is small."]}, "run_times": {"this_property": ["r²SCAN single point with electric field gradients, 2 runs (14 atoms, spin-polarised): 47 s (270 k-points) and 72 s (480 k-points) on 16 vCPUs (AMD EPYC).", "r²SCAN single point (14 atoms, 270 k-points, spin-polarised): 70 s on 16 vCPUs (AMD EPYC).", "Together these used 50 vCPU-minutes."]}}